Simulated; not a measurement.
{"title": "On α-AlF₃(01-12) with one added AlF₃ unit, one Al atom takes 2 OiPr in exchange for the surface's halide", "sort": "ligand exchange", "process": "A model of a step in thermal atomic layer etching. Materials and reagents are varied systematically, so this pair needn't be a known or workable etch.", "surface": "α-AlF₃(01-12) with one added AlF₃ unit. The reacting atom is the added Al. It starts with 5 F as neighbours, of which 1 F is terminal.", "notation": "Each energy is that of its equation's right side less the left, so it's negative where energy is released. What isn't in square brackets is a gas. OiPr is isopropoxide.", "series": [{"series": "On fluorides and fluorinated surfaces, a metal atom takes 2 OiPr in exchange for the surface's halide", "what_changes": "the surface", "here": "α-AlF₃(01-12) with one added AlF₃ unit"}, {"series": "On surfaces of AlF₃, a metal atom takes 2 OiPr in exchange for the surface's halide", "what_changes": "the face or the site", "here": "α-AlF₃(01-12) with one added AlF₃ unit"}, {"series": "On α-AlF₃(01-12) with one added AlF₃ unit, one Al atom takes 2 of an anionic ligand in exchange for the surface's halide", "what_changes": "the ligand", "here": "OiPr"}, {"series": "On α-AlF₃(01-12) with one added AlF₃ unit, one Al atom takes one OiPr after another", "what_changes": "their number", "here": 2}], "method": {"slab": "The slab was cut from the crystal, at r²SCAN+rVV10's lattice, as a stoichiometric and nonpolar one whose ending the learned potential PET-MAD chose. Both its sides were relaxed in r²SCAN+rVV10 before its lowest atoms were held. One formula unit was then put on top, in the lowest place that the potential found, as a model of a rough surface. For this record DFT relaxed all but the 56 held atoms of the slab's 196 (Al₄₉F₁₄₇), in a periodic cell of 13.87 by 13.87 Å at 88° (1.92 nm²) that is 32.5 Å high.", "dft": "Plane-wave PAW DFT in our DFT code, with a cutoff of 570 eV (around which the plane waves fade out), the Γ point alone, Gaussian smearing of 0.02 eV and a dipole correction. Each gas is one molecule in a box, at the same cutoff. Structures were converged on r²SCAN+rVV10's own forces, to 0.03 eV/Å unless a doubt says otherwise, by our optimiser, in which a learned potential only chooses the next point. Each energy is then a single point with a search for lower electronic states, magnetic ones included. The values in HSE06-D3(BJ), rev-vdW-DF2, RPBE and ωB97M-V are such single points on r²SCAN+rVV10's structures, and not those methods' own minima or saddles. RPBE has no dispersion term, so can put a state that dispersion binds, as it does a large adsorbed molecule, far too high.", "search": "Each changed surface was searched with the potential PET-MAD-S 1.6, learned from r²SCAN without spin, with D3(BJ) added, in 144 to 528 relaxations from random starts, short hot dynamics, ligands placed anew and hops of anions. Only forms in which every ligand is whole and bonded to the reacting atom, and no other metal atom has moved by over 1.6 Å, were counted. Those counts include a deeper search, from new starts and with more moves of anions, for the surface with 2 OiPr on its Al atom and 2 F fewer and the surface without its Al atom and 3 F. The vacancy was also searched without the limit on moves, which gained 0.1 eV at most. Molecules' shapes and spins were searched with the learned potential OrbMol-v2. DFT relaxed the lowest one or few of each, and its own lowest is given. A lower form may exist.", "crystal": "The bulk crystal is AlF₃ in the space group R-3c, relaxed in r²SCAN+rVV10, with a 5×5×5 mesh of k-points."}, "known_errors": ["This sort missed our check against the temperatures at which chlorosilanes and TiCl₄ begin to etch fluoride powders, which tests only an order. Over 17 cases, the energy of an atom's whole removal from one flat face in r²SCAN+rVV10 put 28 of 38 like pairs (74%) in the measured order, where the mark was 75% and chance gives 50%. Those cases rest on seven slabs, and no other ligand or sort of surface was tested.", "A search with twice the effort and another seed led DFT to a form of one of the changed surfaces over 0.1 eV lower in 11 of 46 repeated cases (by up to 1.33 eV). Those repeats were made without any deeper search. On halides, slabs with 1.5 to 2.1 times the atoms changed 12 cases' energies by 0.076 eV on average (2.1% of their mean size), and by at most 0.22. VASP, on the same structures and where it found the same total moments, changed 26 cases' energies by 0.035 eV on average (1.3% of their mean size), and by at most 0.18. A finer k-mesh changed 24 cases' energies by 0.007 eV on average (0.2% of their mean size), and by at most 0.08.", "With two or more ligands on the atom, one search alone can miss a far lower form. ", "Molecules and crystals passed our check of the changes between like cases, against measured or tabulated enthalpies, which include the vibrations that these energies lack. r²SCAN+rVV10's mean errors, with their shares of the enthalpies' mean size, were 0.17 eV (5%) for 19 sublimations of halides, 0.10 eV (9%) for 13 gaseous dimers and adducts, 0.31 eV (33%) for 9 gas reactions that each exchange two to four F for Cl (half of it from InF₃ alone) and 0.33 eV (35%) for 4 reactions that form gaseous acetylacetonates. In the first two groups its values mostly lie above the enthalpies. On r²SCAN+rVV10's structures the four shares were 4, 8, 50 and 52% in HSE06-D3(BJ); 11, 10, 39 and 46% in rev-vdW-DF2; 43, 42, 41 and 53% in RPBE; 4, 5, 35 and 24% in ωB97M-V.", "Energies are electronic ones, extrapolated to no smearing, with no zero-point, thermal or entropy terms and no spin–orbit coupling. They hold for this slab and coverage, and the slab's size wasn't varied for this case.", "These are differences between minima. No barrier was calculated, nor any decomposition of the ligands, and each gas is the one written molecule, though some would condense or form larger ones."], "values": [{"quantity": "energy to take up the last ligand from its acid", "definition": "[the surface with 1 OiPr on its Al atom and 1 F fewer] + iPrOH → [the surface with 2 OiPr on its Al atom and 2 F fewer] + HF", "eV": {"r²SCAN+rVV10": -0.09, "HSE06-D3(BJ)": -0.1, "rev-vdW-DF2": -0.08, "RPBE": 0.67, "ωB97M-V": -0.18}, "agreement": "The 4 methods with dispersion agree on the sign, and span 0.10 eV. RPBE, without dispersion, has the opposite sign to r²SCAN+rVV10."}, {"quantity": "energy for the atom to leave with its ligands", "definition": "[the surface with 2 OiPr on its Al atom and 2 F fewer] → [the surface without its Al atom and 3 F] + AlF(OiPr)₂", "eV": {"r²SCAN+rVV10": 4.71, "HSE06-D3(BJ)": 4.35, "rev-vdW-DF2": 3.99, "RPBE": 1.8, "ωB97M-V": 4.63}, "agreement": "The 4 methods with dispersion agree on the sign, and span 0.72 eV, or 15% of r²SCAN+rVV10's value. RPBE, without dispersion, has the same sign as r²SCAN+rVV10."}, {"quantity": "energy for the atom to leave as its plain halide", "definition": "[the starting surface] → [the surface without its Al atom and 3 F] + AlF₃", "eV": {"r²SCAN+rVV10": 3.51, "HSE06-D3(BJ)": 3.19, "rev-vdW-DF2": 2.85, "RPBE": 1.82, "ωB97M-V": 3.32}, "agreement": "The 4 methods with dispersion agree on the sign, and span 0.66 eV, or 19% of r²SCAN+rVV10's value. RPBE, without dispersion, has the same sign as r²SCAN+rVV10."}, {"quantity": "energy of the whole removal from this site", "definition": "[the starting surface] + 2 iPrOH → [the surface without its Al atom and 3 F] + AlF(OiPr)₂ + 2 HF", "eV": {"r²SCAN+rVV10": 4.47, "HSE06-D3(BJ)": 4.08, "rev-vdW-DF2": 3.77, "RPBE": 2.95, "ωB97M-V": 4.23}, "agreement": "The 4 methods with dispersion agree on the sign, and span 0.70 eV, or 16% of r²SCAN+rVV10's value. RPBE, without dispersion, has the same sign as r²SCAN+rVV10."}, {"quantity": "energy of the whole removal from the bulk crystal", "definition": "[one Al atom's share of the bulk crystal] + 2 iPrOH → AlF(OiPr)₂ + 2 HF", "eV": {"r²SCAN+rVV10": 4.39, "HSE06-D3(BJ)": 4.03, "rev-vdW-DF2": 3.75, "RPBE": 2.94, "ωB97M-V": 4.17}, "agreement": "The 4 methods with dispersion agree on the sign, and span 0.64 eV, or 15% of r²SCAN+rVV10's value. RPBE, without dispersion, has the same sign as r²SCAN+rVV10."}], "states": {"about": "All of these are r²SCAN+rVV10's, unless a key names another method. An atom's number is its place in the cell, and a bonded neighbour is any atom within about 1.3 times the sum of the covalent radii. A slab's gap and edges are those of the whole thin slab at its k-points, surface states and underside included, so they aren't the material's own. Where a molecule has no bound empty level, its LUMO is a state of its box. The dipole is the whole cell's, and is positive where its positive end is on top. Numbers differ from state to state. Positions are those of the reacting atom, its ligands and their bonded neighbours, or of the atoms around a vacancy, with the vacuum along +z.", "each": [{"state": "the starting surface", "formula": "Al₄₉F₁₄₇", "bonded_neighbours_Å": {"Al193": "F195 1.63, F181 1.83, F196 1.84, F194 1.84, F183 1.85"}, "bonds_that_tie_it_to_the_surface_Å": {"Al193": [1.83, 1.84, 1.84, 1.85]}, "bader_charges_e": {"Al193": 2.64}, "gap_eV": {"r²SCAN+rVV10": 6.67, "HSE06-D3(BJ)": 8.11}, "band_edges_from_the_vacuum_eV": {"r²SCAN+rVV10": {"highest_filled": -9.94, "lowest_empty": -3.27}, "HSE06-D3(BJ)": {"highest_filled": -11.13, "lowest_empty": -3.02}}, "dipole_e_Å": 0.18, "positions_Å": "F181 3.50 0.83 16.38; F183 1.04 3.36 16.57; Al193 2.30 2.06 16.99; F194 1.07 0.82 16.41; F195 2.34 2.02 18.61; F196 3.59 3.25 16.41"}, {"state": "the surface with 1 OiPr on its Al atom and 1 F fewer", "formula": "Al₄₉C₃H₇OF₁₄₆", "other_starts_relaxed_by_dft_lie_higher_by_eV": [0.06, 0.22, 0.22], "bonded_neighbours_Å": {"Al193": "F195 1.64, F181 1.85, F194 1.87, F183 1.88, O196 1.86"}, "bonds_that_tie_it_to_the_surface_Å": {"Al193": [1.85, 1.87, 1.88]}, "ligands'_bonds_to_metal_atoms_Å": ["OiPr: O196–Al34 1.84, O196–Al193 1.86"], "rise_from_its_starting_place_Å": -0.01, "bader_charges_e": {"Al193": 2.63, "O196": -1.44, "sum over the ligands": -0.81}, "gap_eV": {"r²SCAN+rVV10": 5.58, "HSE06-D3(BJ)": 6.7}, "dipole_e_Å": 0.59}, {"state": "the surface with 2 OiPr on its Al atom and 2 F fewer", "formula": "Al₄₉C₆H₁₄O₂F₁₄₅", "other_starts_relaxed_by_dft_lie_higher_by_eV": [0.13, 0.13, 0.22], "bonded_neighbours_Å": {"Al193": "F175 1.65, F181 1.87, F194 1.92, O195 1.88, O206 1.90"}, "bonds_that_tie_it_to_the_surface_Å": {"Al193": [1.87, 1.92]}, "ligands'_bonds_to_metal_atoms_Å": ["OiPr: O195–Al34 1.84, O195–Al193 1.88", "OiPr: O206–Al45 1.82, O206–Al193 1.90"], "rise_from_its_starting_place_Å": -0.06, "bader_charges_e": {"Al193": 2.62, "O195": -1.44, "O206": -1.44, "sum over the ligands": -1.62}, "gap_eV": {"r²SCAN+rVV10": 5.41, "HSE06-D3(BJ)": 6.53}, "band_edges_from_the_vacuum_eV": {"r²SCAN+rVV10": {"highest_filled": -7.94, "lowest_empty": -2.53}, "HSE06-D3(BJ)": {"highest_filled": -8.81, "lowest_empty": -2.28}}, "dipole_e_Å": 0.96, "positions_Å": "Al34 3.99 3.77 14.77; Al45 0.54 3.80 14.93; F175 2.26 1.91 18.56; F181 3.47 0.87 16.34; Al193 2.30 2.19 16.93; F194 1.07 0.84 16.35; O195 3.71 3.36 16.53; C196 4.50 4.01 17.60; C197 5.27 2.96 18.37; C198 3.60 4.86 18.46; H199 5.21 4.65 17.08; H200 5.88 2.36 17.70; H201 4.60 2.31 18.93; H202 5.95 3.45 19.07; H203 2.89 4.24 19.02; H204 3.06 5.59 17.86; H205 4.20 5.41 19.18; O206 0.91 3.47 16.68; C207 0.06 3.75 17.85; C208 -0.34 5.21 17.85; C209 -1.11 2.79 17.90; H210 0.70 3.56 18.71; H211 -1.03 5.45 17.04; H212 -0.85 5.44 18.79; H213 0.54 5.86 17.79; H214 -0.78 1.76 17.91; H215 -1.70 2.97 18.80; H216 -1.78 2.92 17.04"}, {"state": "iPrOH", "formula": "C₃H₈O", "bonded_neighbours_Å": {"H1": "O2 0.96"}, "bader_charges_e": {"H1": 0.55, "O2": -1.11}}, {"state": "HF", "formula": "HF", "bonded_neighbours_Å": {"H1": "F2 0.92"}, "bader_charges_e": {"H1": 0.72, "F2": -0.72}}, {"state": "the surface without its Al atom and 3 F", "formula": "Al₄₈F₁₄₄", "bonded_neighbours_Å": {"F180": "Al35 1.66", "F192": "Al45 1.66", "Al45": "F192 1.66, F173 1.84, F169 1.84, F182 1.85, F174 1.86, F168 1.90", "Al34": "F150 1.73, F173 1.76, F149 1.76, F148 1.76, F152 1.76", "Al47": "F146 1.73, F65 1.75, F169 1.76, F145 1.76, F175 1.76", "F182": "Al16 1.76, Al45 1.85", "Al16": "F101 1.73, F102 1.75, F100 1.76, F182 1.76, F103 1.76"}, "gap_eV": {"r²SCAN+rVV10": 6.76, "HSE06-D3(BJ)": 8.2}, "dipole_e_Å": 0.0, "positions_Å": "Al16 -2.95 3.88 14.53; Al34 3.98 3.88 14.53; Al45 0.55 3.86 14.92; Al47 0.38 0.41 14.53; F180 3.59 0.81 16.50; F182 -1.21 4.09 14.41; F192 0.24 4.27 16.49"}, {"state": "AlF(OiPr)₂", "formula": "AlC₆H₁₄O₂F", "bonded_neighbours_Å": {"Al1": "F2 1.64, O3 1.67, O14 1.68"}, "bader_charges_e": {"Al1": 2.56, "F2": -0.88, "O3": -1.43, "O14": -1.44}, "homo_lumo_gap_eV": {"r²SCAN+rVV10": 5.9, "HSE06-D3(BJ)": 6.69}, "positions_Å": "Al1 7.58 9.32 10.10; F2 6.39 8.90 11.15; O3 7.27 10.59 9.06; C4 8.05 11.21 8.04; C5 8.35 10.22 6.93; C6 9.31 11.81 8.62; H7 7.42 12.02 7.63; H8 8.98 9.41 7.31; H9 7.42 9.79 6.54; H10 8.88 10.70 6.11; H11 9.95 11.02 9.03; H12 9.88 12.35 7.86; H13 9.07 12.51 9.43; O14 9.03 8.48 10.06; C15 9.62 7.43 10.83; C16 9.47 7.70 12.31; C17 11.07 7.31 10.41; H18 9.10 6.49 10.58; H19 8.42 7.79 12.59; H20 9.98 8.64 12.57; H21 9.91 6.90 12.90; H22 11.61 8.23 10.65; H23 11.15 7.14 9.34; H24 11.55 6.48 10.93"}, {"state": "AlF₃", "formula": "AlF₃", "bonded_neighbours_Å": {"Al1": "F4 1.63, F3 1.63, F2 1.63"}, "bader_charges_e": {"Al1": 2.6, "F4": -0.87}}]}, "run_times": ["r²SCAN+rVV10 relaxation in our DFT code, with the learned potential PET-MAD choosing the steps, 11 runs (192 to 216 atoms): 85 to 238 s each on 16 vCPUs (AMD EPYC, Intel Xeon).", "r²SCAN+rVV10 single point in our DFT code, with a search for lower electronic states, 11 runs (192 to 216 atoms): 101 to 315 s each on 16 vCPUs (AMD EPYC, Intel Xeon).", "search for low forms with the learned potential PET-MAD and D3(BJ), 7 runs (192 to 216 atoms): 2,385 to 7,269 s each on 16 vCPUs (AMD EPYC, Intel Xeon).", "search for low forms with the learned potential PET-MAD and D3(BJ) (196 atoms): 4,768 s on 32 vCPUs (AMD EPYC).", "rev-vdW-DF2 single point in our DFT code, with a search for lower electronic states, 5 runs (192 to 216 atoms): 75 to 203 s each on 16 vCPUs (AMD EPYC, Intel Xeon).", "RPBE single point in our DFT code, with a search for lower electronic states, 5 runs (192 to 216 atoms): 63 to 238 s each on 16 vCPUs (AMD EPYC, AMD EPYC 9755, Intel Xeon).", "HSE06-D3(BJ) single point in our DFT code, with a search for lower electronic states (196 atoms): 17 s on one H200.", "ωB97M-V single point in our DFT code, with a search for lower electronic states (196 atoms): 52 s on one H200.", "HSE06-D3(BJ) single point in our DFT code, with a search for lower electronic states, 4 runs (192 to 216 atoms): 418 to 932 s each on 16 vCPUs (AMD EPYC, Intel Xeon 6975P-C).", "a run of our DFT code that needed more memory, 2 runs (206 to 216 atoms): 782 to 1,106 s each on 16 vCPUs (AMD EPYC, AMD EPYC 9755).", "ωB97M-V single point in our DFT code, with a search for lower electronic states (206 atoms): 1,135 s on 32 vCPUs (AMD EPYC).", "ωB97M-V single point in our DFT code, with a search for lower electronic states (216 atoms): 56 s on one H100.", "search for a molecule's low forms with the learned potential OrbMol-v2, 4 runs (2 to 24 atoms): 16 to 102 s each on 8 vCPUs (AMD EPYC).", "r²SCAN+rVV10 relaxation of a molecule in our DFT code, with the learned potential OrbMol-v2 choosing the steps, 4 runs (2 to 24 atoms): 12 to 46 s each on 16 vCPUs (AMD EPYC).", "r²SCAN+rVV10 single point of a molecule in our DFT code, with a search for lower electronic states, 3 runs (2 to 12 atoms): 29 to 40 s each on 8 vCPUs (AMD EPYC).", "rev-vdW-DF2 single point of a molecule in our DFT code, with a search for lower electronic states, 3 runs (2 to 12 atoms): 18 to 24 s each on 8 vCPUs (AMD EPYC).", "RPBE single point of a molecule in our DFT code, with a search for lower electronic states, 3 runs (2 to 12 atoms): 9 to 14 s each on 8 vCPUs (AMD EPYC).", "HSE06-D3(BJ) single point of a molecule in our DFT code, with a search for lower electronic states, 3 runs (2 to 12 atoms): 19 to 32 s each on 8 vCPUs (AMD EPYC).", "a run of our DFT code that needed more memory (12 atoms): 41 s on 8 vCPUs (AMD EPYC).", "ωB97M-V single point of a molecule in our DFT code, with a search for lower electronic states (12 atoms): 16 s on one H200.", "ωB97M-V single point of a molecule in our DFT code, with a search for lower electronic states, 2 runs (2 to 4 atoms): 63 to 66 s each on 8 vCPUs (AMD EPYC).", "ωB97M-V single point in our DFT code, with a search for lower electronic states, 2 runs (192 atoms): 1,727 to 2,219 s each on 16 vCPUs (AMD EPYC).", "r²SCAN+rVV10 single point of a molecule in our DFT code, with a search for lower electronic states (24 atoms): 78 s on 16 vCPUs (Intel Xeon).", "rev-vdW-DF2 single point of a molecule in our DFT code, with a search for lower electronic states (24 atoms): 41 s on 16 vCPUs (AMD EPYC).", "RPBE single point of a molecule in our DFT code, with a search for lower electronic states (24 atoms): 22 s on 16 vCPUs (Intel Xeon).", "HSE06-D3(BJ) single point of a molecule in our DFT code, with a search for lower electronic states (24 atoms): 72 s on 16 vCPUs (AMD EPYC).", "ωB97M-V single point of a molecule in our DFT code, with a search for lower electronic states (24 atoms): 175 s on 16 vCPUs (AMD EPYC).", "r²SCAN+rVV10 single point of the bulk crystal in our DFT code, with a search for lower electronic states (8 atoms): 4 s on 16 vCPUs (AMD EPYC).", "rev-vdW-DF2 single point of the bulk crystal in our DFT code, with a search for lower electronic states (8 atoms): 4 s on 16 vCPUs (AMD EPYC).", "RPBE single point of the bulk crystal in our DFT code, with a search for lower electronic states (8 atoms): 3 s on 16 vCPUs (AMD EPYC).", "HSE06-D3(BJ) single point of the bulk crystal in our DFT code, with a search for lower electronic states (8 atoms): 42 s on 16 vCPUs (AMD EPYC).", "ωB97M-V single point of the bulk crystal in our DFT code, with a search for lower electronic states (8 atoms): 23 s on one H200."]}